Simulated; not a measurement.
{"material": "ScOs2", "structure_type": "space group P6_3/mmc", "space_group": "P6_3/mmc (194)", "method": "Plane-wave PAW DFT, on a perfect, fully ordered crystal. r²SCAN, PBEsol and RPBE each relaxed it at 0 K within its space group, and searched its primitive cell for a lower electronic or magnetic state. Each keeps its own lattice. The main method is r²SCAN, whose lattice and moments any further method takes, with no such search. Spin–orbit coupling is left out unless it's named. Each film or square line is a flawless single crystal at 295 K, with the bulk's bands, and with walls that are assumed to scatter every electron diffusely. Grain boundaries, liners, surface states and confinement are left out, so the narrowest widths only show that model's limit. It's solved in the relaxation-time approximation, in which each state takes the transport time of the nearest patch of the Fermi surface in the bulk's full Boltzmann solution for scattering by phonons. A mean is over 192 evenly spread orientations, as for long grains in series.", "lab_check": "This model passed its lab check on elemental metals' films. With diffuse faces the main method differed from 16 measured rises in resistivity of thin single-crystal films, of 6 elemental metals and nearly all from one laboratory, by 39% on average (12 too low), where our limit for passing is 50%, and gave about half of the one magnet's. It differed from 12 less certain values by a factor of 1.5 on average. An earlier study of this model missed a stricter limit on more films. Lines are unchecked. No compound has a firm check.", "conventional_cell_by_method": {"r²SCAN": {"a_A": 5.1806, "c_A": 8.5263}, "PBEsol": {"a_A": 5.1607, "c_A": 8.466}, "RPBE": {"a_A": 5.2374, "c_A": 8.5956}}, "primitive_cell_in_r²SCAN": {"vectors_A": [[5.1806, 0.0, 0.0], [-2.5903, 4.4866, 0.0], [0.0, 0.0, 8.5263]], "fractional_sites": [["Sc", 0.3333, 0.6667, 0.0672], ["Sc", 0.6667, 0.3333, 0.5672], ["Sc", 0.6667, 0.3333, 0.9328], ["Sc", 0.3333, 0.6667, 0.4328], ["Os", 0.0, 0.0, 0.0], ["Os", 0.0, 0.0, 0.5], ["Os", 0.8267, 0.6533, 0.25], ["Os", 0.3467, 0.1733, 0.25], ["Os", 0.8267, 0.1733, 0.25], ["Os", 0.1733, 0.3467, 0.75], ["Os", 0.6533, 0.8267, 0.75], ["Os", 0.1733, 0.8267, 0.75]]}, "doubts": ["Some of these results are doubtful; see the notes after them."], "largest_difference_from_a_fuller_solution_on_the_Cartesian_axes_at_5_to_20_nm_percent": {"r²SCAN": 0.3, "PBEsol": 0.2, "RPBE": 0.2, "r²SCAN with spin–orbit coupling": 0.1}, "widths_nm": [2, 3, 4, 5, 7, 10, 15, 20, 30, 50], "mean_resistivity_uohm_cm": {"r²SCAN": {"bulk": 81.5, "film": [119.0, 106.0, 99.8, 95.9, 91.5, 88.3, 85.9, 84.8, 83.6, 82.8], "line": [155.0, 130.0, 117.0, 110.0, 101.0, 95.0, 90.3, 88.0, 85.8, 84.0]}, "PBEsol": {"bulk": 68.7, "film": [104.0, 91.9, 85.8, 82.2, 78.1, 75.1, 72.8, 71.7, 70.7, 69.9], "line": [138.0, 114.0, 102.0, 95.2, 87.2, 81.3, 76.9, 74.8, 72.7, 71.1]}, "RPBE": {"bulk": 81.8, "film": [120.0, 107.0, 100.0, 96.2, 91.8, 88.6, 86.2, 85.0, 83.9, 83.0], "line": [156.0, 130.0, 118.0, 110.0, 102.0, 95.3, 90.6, 88.3, 86.1, 84.3]}, "r²SCAN with spin–orbit coupling": {"bulk": 122.0, "film": [163.0, 148.0, 141.0, 137.0, 132.0, 129.0, 127.0, 126.0, 124.0, 124.0], "line": [201.0, 173.0, 160.0, 152.0, 143.0, 136.0, 131.0, 129.0, 127.0, 125.0]}}, "least_and_most_of_the_orientations_tried_in_r²SCAN_uohm_cm": {"film": {"5 nm": [39.4, 122.0], "10 nm": [37.9, 112.0], "20 nm": [37.1, 108.0]}, "line": {"5 nm": [42.3, 138.0], "10 nm": [39.3, 121.0], "20 nm": [37.9, 112.0]}}, "by_top_face_in_r²SCAN_uohm_cm": {"(0001), with the current along [11-20]": {"film": {"5 nm": 119.0, "10 nm": 112.0, "20 nm": 108.0}, "line": {"5 nm": 136.0, "10 nm": 120.0, "20 nm": 112.0}}, "(0001), with the current at right angles to [11-20]": {"film": {"5 nm": 119.0, "10 nm": 112.0, "20 nm": 108.0}, "line": {"5 nm": 137.0, "10 nm": 120.0, "20 nm": 112.0}}, "(10-10), with the current along [-12-10]": {"film": {"5 nm": 121.0, "10 nm": 112.0, "20 nm": 108.0}, "line": {"5 nm": 136.0, "10 nm": 120.0, "20 nm": 112.0}}, "(10-10), with the current at right angles to [-12-10]": {"film": {"5 nm": 39.4, "10 nm": 37.9, "20 nm": 37.1}, "line": {"5 nm": 42.3, "10 nm": 39.3, "20 nm": 37.9}}, "(11-20), with the current along [0001]": {"film": {"5 nm": 39.5, "10 nm": 37.9, "20 nm": 37.2}, "line": {"5 nm": 42.3, "10 nm": 39.3, "20 nm": 37.9}}, "(11-20), with the current at right angles to [0001]": {"film": {"5 nm": 122.0, "10 nm": 112.0, "20 nm": 108.0}, "line": {"5 nm": 137.0, "10 nm": 120.0, "20 nm": 112.0}}, "(10-11), with the current along [-12-10]": {"film": {"5 nm": 122.0, "10 nm": 112.0, "20 nm": 108.0}, "line": {"5 nm": 137.0, "10 nm": 120.0, "20 nm": 112.0}}, "(10-11), with the current at right angles to [-12-10]": {"film": {"5 nm": 61.4, "10 nm": 55.9, "20 nm": 53.4}, "line": {"5 nm": 67.2, "10 nm": 58.8, "20 nm": 54.8}}}, "mean_resistivity_of_a_10_nm_line": {"range_across_methods_as_percent_of_their_mean": 54.0, "over_copper's_in_the_same_functional": {"r²SCAN": 11.7, "PBEsol": 10.1, "RPBE": 11.0, "r²SCAN with spin–orbit coupling": 16.8}}, "mean_resistivity_of_a_5_nm_line": {"range_across_methods_as_percent_of_their_mean": 48.0, "over_copper's_in_the_same_functional": {"r²SCAN": 7.56, "PBEsol": 6.63, "RPBE": 7.14, "r²SCAN with spin–orbit coupling": 10.5}}, "notes_on_the_results": {"doubts": ["By 295 K its mean free path is as short as 1.3 nm, or a few atomic spacings, where the Boltzmann equation is unreliable."]}, "run_times": ["r²SCAN relaxation of the crystal, with a search for lower electronic states, in the DFT code (12 atoms): 142 s on 32 vCPUs (AMD EPYC 9755).", "PBEsol relaxation of the crystal, with a search for lower electronic states, in the DFT code (12 atoms): 62 s on 32 vCPUs (AMD EPYC).", "RPBE relaxation of the crystal, with a search for lower electronic states, in the DFT code (12 atoms): 93 s on 32 vCPUs (Intel Xeon).", "r²SCAN phonons and phonon-limited resistivity, in the DFT code (12 atoms): 191 s on one H100.", "PBEsol phonons and phonon-limited resistivity, in the DFT code (12 atoms): 3,350 s on 32 vCPUs (Intel Xeon).", "RPBE phonons and phonon-limited resistivity, in the DFT code (12 atoms): 4,586 s on 32 vCPUs (Intel Xeon).", "r²SCAN with spin–orbit coupling phonons and phonon-limited resistivity, in the DFT code (12 atoms): 14,645 s on 32 vCPUs (AMD EPYC)."]}